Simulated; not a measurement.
{"formula": "CuAu", "space_group": "Pm-3m", "property": "plasma frequency and Fermi velocity", "method": {"name": "r²SCAN", "program": "The DFT code and BoltzTraP2 26.3.1", "known_error": "In our tests on 28 metals, its plasma frequencies missed the measured ones by 13% in the median and were mostly too high, most of all in the magnets Fe and FeSn, at 1.7 and 2.6 times the measured."}, "notes": ["BoltzTraP2 interpolated the bands from 240 irreducible k-points. The sums over the Fermi surface are at 300 K, without spin–orbit coupling. The plasma frequency is Drude's, unscreened. All electrons are taken to have one mean free path λ, which isn't calculated. Correlations that make electrons heavier are left out."], "caution": "The crystal's structure or ground state is in some doubt; see the notes after the results.", "values": {"plasma_frequency_eV": 9.09, "rms_fermi_velocity_1e5_m_per_s": 12.9, "resistivity_times_mean_free_path_1e-16_ohm_m2": 7.71}, "structure": {"cell": {"a": 3.073}, "sites": [["Cu", "1a", 0, 0, 0], ["Au", "1b", 0.5, 0.5, 0.5]], "relaxed_in": "r²SCAN", "starting_structure": "a calculated one from the Alexandria database"}, "ground_state": {"method": "r²SCAN", "program": "dft", "energy_above_hull_meV_per_atom": 5, "magnetic_order": "none"}, "notes_on_the_results": {"notes": ["On their own k-mesh, these sums have 0.28 states per eV and atom at the Fermi level.", "The remaining notes are on the crystal's structure and ground state.", "The crystal lies 5 meV per atom above another structure of this formula, a measured one (COD 9004223) in space group P4/mmm."]}, "run_times": {"this_property": ["r²SCAN single point with band energies, 3 runs (2 atoms, 1,458 k-points): from 6 s (bands at 320 k-points) to 9 s (bands at 240 k-points) on 4 vCPUs (Intel Xeon), summing to 22 s.", "BoltzTraP2, band interpolation and Boltzmann transport, 2 runs (2 atoms, 2 bands): 5 s (110 irreducible k-points) and 6 s (240 irreducible k-points) on 4 vCPUs (Intel Xeon).", "Together these used 2.2 vCPU-minutes."]}}